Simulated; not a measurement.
{"series": "Quadrupole couplings: perfect cells of amorphous In–Ga–Zn oxides with In:Zn = 1:1", "what_changes": "Ga's share of the cations, and the rate of cooling where the members' names differ in it", "about": "These values are gathered from the members' own records, and the series may have further members that aren't given here. A pair of members is compared in the methods that have both. The methods disagree on it if two put it in opposite orders, each by more than any stated margin, and it's otherwise too close to tell if one is within that margin. Signs are counted likewise. A percentage is null where the mean size is within the margin. Agreement between methods doesn't show that they're right.", "quantities": [{"quantity": "the mean over a film of the mean size of ¹¹⁵In's C_Q over a cell's atoms, in MHz", "methods_and_checks": ["Plane-wave PAW DFT in VASP 6.6.1, with the potentials In_d, Ga_d_GW, Zn, O and H, at 450 eV, in a periodic amorphous cell of about 72 metal atoms, made self-consistent at the one k-point (¼, ¼, ¼). Each run begins with a rough one in PBEsol, which in a charged cell gives a BRMIX warning, as it starts from neutral atoms. Every run is a single point at a structure that r²SCAN relaxed in our DFT code, in a cell that a learned potential had quenched. r²SCAN and LAK are meta-GGAs, and HSE06 is a screened hybrid. A quadrupole coupling, as NMR sees it, is C_Q = eQV_zz/h, where V_zz is the largest principal value in size of the electric field gradient at the nucleus, with the atoms at rest and no spin. η is that tensor's asymmetry, from 0 to 1, and near 1 the sign of C_Q means little. Q is 2.85783 for ²H, −25.58 for ¹⁷O, 772 for ¹¹⁵In, 107 for ⁷¹Ga and 122 for ⁶⁷Zn, in mb (Pyykkö, Mol. Phys. 116, 1328, 2018), the last good to 8%. The cores are frozen, so their polarisation is left out. Semicore r²SCAN frees the s and p shells under the metals' d shells, with their _sv_GW potentials at 520 eV. In, Ga and Zn count as bonded to O within 2.65, 2.35 and 2.5 Å, and to H within 2.45, 2.2 and 2.25, and H to O within 1.3. Against PySCF's r²SCAN with all electrons in 11 small molecules, the gradients at In, Ga and Zn were on average 10 to 12% too small with the usual potentials, and 2 to 4% with semicore ones, which free the next s and p shells. With either they were about 4% too small at O, and 3% too large at H. In four cells of amorphous InGaZnO₄, semicore potentials raised In's by 10%, Ga's by 9% and Zn's by 4%. No value here is corrected for that. In five defects' cells with the usual potentials, a cutoff of 600 eV or four k-points moved an element's in r²SCAN by under 1% on average. No larger cell was tried, and no second code has repeated a film. Against seven measured couplings of Zn, Ga and O in crystalline oxides and hydroxides, r²SCAN's median miss was 20%, which misses our bar of 15%, LAK's 20% and HSE06's 18%. r²SCAN's were 20 to 26% too small at three Ga, 43% at the one Zn, and up to 17% too large at three O. With semicore potentials, which we tried afterwards, its median miss was 18%. We found none at In or H, or in a film. The methods share their atoms, so they can agree on a difference that is only the sample's scatter."], "members": [{"member": "In:Ga:Zn = 1:0:1, cooled at 10 K/ps", "note": "Over 7 values, with a standard error of about 4.", "r²SCAN": 199.0, "LAK": 197.0, "HSE06": 210.0, "semicore r²SCAN": 215.0}, {"member": "In:Ga:Zn = 2:1:2, cooled at 10 K/ps", "note": "Over 7 values, with a standard error of about 3.", "r²SCAN": 198.0, "LAK": 196.0, "HSE06": 209.0, "semicore r²SCAN": 216.0}, {"member": "In:Ga:Zn = 1:1:1, cooled at 10 K/ps", "note": "Over 8 values, with a standard error of about 5.", "r²SCAN": 200.0, "LAK": 198.0, "HSE06": 211.0, "semicore r²SCAN": 218.0}, {"member": "In:Ga:Zn = 1:2:1, cooled at 10 K/ps", "note": "Over 8 values, with a standard error of about 6.", "r²SCAN": 212.0, "LAK": 210.0, "HSE06": 223.0, "semicore r²SCAN": 230.0}, {"member": "In:Ga:Zn = 1:4:1, cooled at 10 K/ps", "note": "Over 8 values, with a standard error of about 8.", "r²SCAN": 199.0, "LAK": 197.0, "HSE06": 210.0, "semicore r²SCAN": 217.0}], "agreement": {"margin": 11.0, "all methods": {"on_each_member's_sign": {"agree": 5, "disagree": 0}, "on_each_pair's_order": {"agree": 4, "disagree": 0, "too_close_to_tell": 6}}, "LAK against r²SCAN": {"on_each_member's_sign": {"agree": 5, "disagree": 0}, "on_each_pair's_order": {"agree": 4, "disagree": 0, "too_close_to_tell": 6}, "mean_difference": -2.0, "mean_absolute_difference_as_percent_of_the_mean_size": 1.0, "mean_absolute_difference_in_changes_between_members_as_percent_of_their_mean_size": null}, "HSE06 against r²SCAN": {"on_each_member's_sign": {"agree": 5, "disagree": 0}, "on_each_pair's_order": {"agree": 4, "disagree": 0, "too_close_to_tell": 6}, "mean_difference": 11.0, "mean_absolute_difference_as_percent_of_the_mean_size": 5.5, "mean_absolute_difference_in_changes_between_members_as_percent_of_their_mean_size": null}, "semicore r²SCAN against r²SCAN": {"on_each_member's_sign": {"agree": 5, "disagree": 0}, "on_each_pair's_order": {"agree": 4, "disagree": 0, "too_close_to_tell": 6}, "mean_difference": 17.6, "mean_absolute_difference_as_percent_of_the_mean_size": 8.7, "mean_absolute_difference_in_changes_between_members_as_percent_of_their_mean_size": null}}}, {"quantity": "the mean over a film of the mean size of ¹⁷O's C_Q over a cell's atoms, in MHz", "methods_and_checks": ["Plane-wave PAW DFT in VASP 6.6.1, with the potentials In_d, Ga_d_GW, Zn, O and H, at 450 eV, in a periodic amorphous cell of about 72 metal atoms, made self-consistent at the one k-point (¼, ¼, ¼). Each run begins with a rough one in PBEsol, which in a charged cell gives a BRMIX warning, as it starts from neutral atoms. Every run is a single point at a structure that r²SCAN relaxed in our DFT code, in a cell that a learned potential had quenched. r²SCAN and LAK are meta-GGAs, and HSE06 is a screened hybrid. A quadrupole coupling, as NMR sees it, is C_Q = eQV_zz/h, where V_zz is the largest principal value in size of the electric field gradient at the nucleus, with the atoms at rest and no spin. η is that tensor's asymmetry, from 0 to 1, and near 1 the sign of C_Q means little. Q is 2.85783 for ²H, −25.58 for ¹⁷O, 772 for ¹¹⁵In, 107 for ⁷¹Ga and 122 for ⁶⁷Zn, in mb (Pyykkö, Mol. Phys. 116, 1328, 2018), the last good to 8%. The cores are frozen, so their polarisation is left out. Semicore r²SCAN frees the s and p shells under the metals' d shells, with their _sv_GW potentials at 520 eV. In, Ga and Zn count as bonded to O within 2.65, 2.35 and 2.5 Å, and to H within 2.45, 2.2 and 2.25, and H to O within 1.3. Against PySCF's r²SCAN with all electrons in 11 small molecules, the gradients at In, Ga and Zn were on average 10 to 12% too small with the usual potentials, and 2 to 4% with semicore ones, which free the next s and p shells. With either they were about 4% too small at O, and 3% too large at H. In four cells of amorphous InGaZnO₄, semicore potentials raised In's by 10%, Ga's by 9% and Zn's by 4%. No value here is corrected for that. In five defects' cells with the usual potentials, a cutoff of 600 eV or four k-points moved an element's in r²SCAN by under 1% on average. No larger cell was tried, and no second code has repeated a film. Against seven measured couplings of Zn, Ga and O in crystalline oxides and hydroxides, r²SCAN's median miss was 20%, which misses our bar of 15%, LAK's 20% and HSE06's 18%. r²SCAN's were 20 to 26% too small at three Ga, 43% at the one Zn, and up to 17% too large at three O. With semicore potentials, which we tried afterwards, its median miss was 18%. We found none at In or H, or in a film. The methods share their atoms, so they can agree on a difference that is only the sample's scatter."], "members": [{"member": "In:Ga:Zn = 1:0:1, cooled at 10 K/ps", "note": "Over 7 values, with a standard error of about 0.05.", "r²SCAN": 2.65, "LAK": 2.49, "HSE06": 2.8, "semicore r²SCAN": 2.64}, {"member": "In:Ga:Zn = 2:1:2, cooled at 10 K/ps", "note": "Over 7 values, with a standard error of about 0.05.", "r²SCAN": 3.24, "LAK": 3.04, "HSE06": 3.4, "semicore r²SCAN": 3.24}, {"member": "In:Ga:Zn = 1:1:1, cooled at 10 K/ps", "note": "Over 8 values, with a standard error of about 0.06.", "r²SCAN": 3.62, "LAK": 3.39, "HSE06": 3.77, "semicore r²SCAN": 3.62}, {"member": "In:Ga:Zn = 1:2:1, cooled at 10 K/ps", "note": "Over 8 values, with a standard error of about 0.05.", "r²SCAN": 4.13, "LAK": 3.87, "HSE06": 4.29, "semicore r²SCAN": 4.13}, {"member": "In:Ga:Zn = 1:4:1, cooled at 10 K/ps", "note": "Over 8 values, with a standard error of about 0.06.", "r²SCAN": 4.56, "LAK": 4.28, "HSE06": 4.72, "semicore r²SCAN": 4.57}], "agreement": {"margin": 0.09, "all methods": {"on_each_member's_sign": {"agree": 5, "disagree": 0}, "on_each_pair's_order": {"agree": 10, "disagree": 0}}, "LAK against r²SCAN": {"on_each_member's_sign": {"agree": 5, "disagree": 0}, "on_each_pair's_order": {"agree": 10, "disagree": 0}, "mean_difference": -0.226, "mean_absolute_difference_as_percent_of_the_mean_size": 6.2, "mean_absolute_difference_in_changes_between_members_as_percent_of_their_mean_size": 6.4}, "HSE06 against r²SCAN": {"on_each_member's_sign": {"agree": 5, "disagree": 0}, "on_each_pair's_order": {"agree": 10, "disagree": 0}, "mean_difference": 0.156, "mean_absolute_difference_as_percent_of_the_mean_size": 4.3, "mean_absolute_difference_in_changes_between_members_as_percent_of_their_mean_size": 0.6}, "semicore r²SCAN against r²SCAN": {"on_each_member's_sign": {"agree": 5, "disagree": 0}, "on_each_pair's_order": {"agree": 10, "disagree": 0}, "mean_difference": 0.0, "mean_absolute_difference_as_percent_of_the_mean_size": 0.1, "mean_absolute_difference_in_changes_between_members_as_percent_of_their_mean_size": 0.8}}}, {"quantity": "the mean over a film of the mean size of ⁶⁷Zn's C_Q over a cell's atoms, in MHz", "methods_and_checks": ["Plane-wave PAW DFT in VASP 6.6.1, with the potentials In_d, Ga_d_GW, Zn, O and H, at 450 eV, in a periodic amorphous cell of about 72 metal atoms, made self-consistent at the one k-point (¼, ¼, ¼). Each run begins with a rough one in PBEsol, which in a charged cell gives a BRMIX warning, as it starts from neutral atoms. Every run is a single point at a structure that r²SCAN relaxed in our DFT code, in a cell that a learned potential had quenched. r²SCAN and LAK are meta-GGAs, and HSE06 is a screened hybrid. A quadrupole coupling, as NMR sees it, is C_Q = eQV_zz/h, where V_zz is the largest principal value in size of the electric field gradient at the nucleus, with the atoms at rest and no spin. η is that tensor's asymmetry, from 0 to 1, and near 1 the sign of C_Q means little. Q is 2.85783 for ²H, −25.58 for ¹⁷O, 772 for ¹¹⁵In, 107 for ⁷¹Ga and 122 for ⁶⁷Zn, in mb (Pyykkö, Mol. Phys. 116, 1328, 2018), the last good to 8%. The cores are frozen, so their polarisation is left out. Semicore r²SCAN frees the s and p shells under the metals' d shells, with their _sv_GW potentials at 520 eV. In, Ga and Zn count as bonded to O within 2.65, 2.35 and 2.5 Å, and to H within 2.45, 2.2 and 2.25, and H to O within 1.3. Against PySCF's r²SCAN with all electrons in 11 small molecules, the gradients at In, Ga and Zn were on average 10 to 12% too small with the usual potentials, and 2 to 4% with semicore ones, which free the next s and p shells. With either they were about 4% too small at O, and 3% too large at H. In four cells of amorphous InGaZnO₄, semicore potentials raised In's by 10%, Ga's by 9% and Zn's by 4%. No value here is corrected for that. In five defects' cells with the usual potentials, a cutoff of 600 eV or four k-points moved an element's in r²SCAN by under 1% on average. No larger cell was tried, and no second code has repeated a film. Against seven measured couplings of Zn, Ga and O in crystalline oxides and hydroxides, r²SCAN's median miss was 20%, which misses our bar of 15%, LAK's 20% and HSE06's 18%. r²SCAN's were 20 to 26% too small at three Ga, 43% at the one Zn, and up to 17% too large at three O. With semicore potentials, which we tried afterwards, its median miss was 18%. We found none at In or H, or in a film. The methods share their atoms, so they can agree on a difference that is only the sample's scatter."], "members": [{"member": "In:Ga:Zn = 1:0:1, cooled at 10 K/ps", "note": "Over 7 values, with a standard error of about 0.5.", "r²SCAN": 21.2, "LAK": 21.6, "HSE06": 21.7, "semicore r²SCAN": 21.8}, {"member": "In:Ga:Zn = 2:1:2, cooled at 10 K/ps", "note": "Over 7 values, with a standard error of about 0.7.", "r²SCAN": 20.7, "LAK": 21.0, "HSE06": 21.3, "semicore r²SCAN": 21.4}, {"member": "In:Ga:Zn = 1:1:1, cooled at 10 K/ps", "note": "Over 8 values, with a standard error of about 0.5.", "r²SCAN": 22.2, "LAK": 22.6, "HSE06": 22.7, "semicore r²SCAN": 22.9}, {"member": "In:Ga:Zn = 1:2:1, cooled at 10 K/ps", "note": "Over 8 values, with a standard error of about 1.0.", "r²SCAN": 22.7, "LAK": 23.0, "HSE06": 23.2, "semicore r²SCAN": 23.4}, {"member": "In:Ga:Zn = 1:4:1, cooled at 10 K/ps", "note": "Over 8 values, with a standard error of about 0.8.", "r²SCAN": 23.1, "LAK": 23.5, "HSE06": 23.6, "semicore r²SCAN": 24.0}], "agreement": {"margin": 1.4, "all methods": {"on_each_member's_sign": {"agree": 5, "disagree": 0}, "on_each_pair's_order": {"agree": 3, "disagree": 0, "too_close_to_tell": 7}}, "LAK against r²SCAN": {"on_each_member's_sign": {"agree": 5, "disagree": 0}, "on_each_pair's_order": {"agree": 4, "disagree": 0, "too_close_to_tell": 6}, "mean_difference": 0.36, "mean_absolute_difference_as_percent_of_the_mean_size": 1.6, "mean_absolute_difference_in_changes_between_members_as_percent_of_their_mean_size": null}, "HSE06 against r²SCAN": {"on_each_member's_sign": {"agree": 5, "disagree": 0}, "on_each_pair's_order": {"agree": 4, "disagree": 0, "too_close_to_tell": 6}, "mean_difference": 0.52, "mean_absolute_difference_as_percent_of_the_mean_size": 2.4, "mean_absolute_difference_in_changes_between_members_as_percent_of_their_mean_size": null}, "semicore r²SCAN against r²SCAN": {"on_each_member's_sign": {"agree": 5, "disagree": 0}, "on_each_pair's_order": {"agree": 5, "disagree": 0, "too_close_to_tell": 5}, "mean_difference": 0.72, "mean_absolute_difference_as_percent_of_the_mean_size": 3.3, "mean_absolute_difference_in_changes_between_members_as_percent_of_their_mean_size": null}}}, {"quantity": "the mean over a film of the mean size of ⁷¹Ga's C_Q over a cell's atoms, in MHz", "methods_and_checks": ["Plane-wave PAW DFT in VASP 6.6.1, with the potentials In_d, Ga_d_GW, Zn, O and H, at 450 eV, in a periodic amorphous cell of about 72 metal atoms, made self-consistent at the one k-point (¼, ¼, ¼). Each run begins with a rough one in PBEsol, which in a charged cell gives a BRMIX warning, as it starts from neutral atoms. Every run is a single point at a structure that r²SCAN relaxed in our DFT code, in a cell that a learned potential had quenched. r²SCAN and LAK are meta-GGAs, and HSE06 is a screened hybrid. A quadrupole coupling, as NMR sees it, is C_Q = eQV_zz/h, where V_zz is the largest principal value in size of the electric field gradient at the nucleus, with the atoms at rest and no spin. η is that tensor's asymmetry, from 0 to 1, and near 1 the sign of C_Q means little. Q is 2.85783 for ²H, −25.58 for ¹⁷O, 772 for ¹¹⁵In, 107 for ⁷¹Ga and 122 for ⁶⁷Zn, in mb (Pyykkö, Mol. Phys. 116, 1328, 2018), the last good to 8%. The cores are frozen, so their polarisation is left out. Semicore r²SCAN frees the s and p shells under the metals' d shells, with their _sv_GW potentials at 520 eV. In, Ga and Zn count as bonded to O within 2.65, 2.35 and 2.5 Å, and to H within 2.45, 2.2 and 2.25, and H to O within 1.3. Against PySCF's r²SCAN with all electrons in 11 small molecules, the gradients at In, Ga and Zn were on average 10 to 12% too small with the usual potentials, and 2 to 4% with semicore ones, which free the next s and p shells. With either they were about 4% too small at O, and 3% too large at H. In four cells of amorphous InGaZnO₄, semicore potentials raised In's by 10%, Ga's by 9% and Zn's by 4%. No value here is corrected for that. In five defects' cells with the usual potentials, a cutoff of 600 eV or four k-points moved an element's in r²SCAN by under 1% on average. No larger cell was tried, and no second code has repeated a film. Against seven measured couplings of Zn, Ga and O in crystalline oxides and hydroxides, r²SCAN's median miss was 20%, which misses our bar of 15%, LAK's 20% and HSE06's 18%. r²SCAN's were 20 to 26% too small at three Ga, 43% at the one Zn, and up to 17% too large at three O. With semicore potentials, which we tried afterwards, its median miss was 18%. We found none at In or H, or in a film. The methods share their atoms, so they can agree on a difference that is only the sample's scatter."], "members": [{"member": "In:Ga:Zn = 2:1:2, cooled at 10 K/ps", "note": "Over 7 values, with a standard error of about 0.4.", "r²SCAN": 16.5, "LAK": 16.5, "HSE06": 17.1, "semicore r²SCAN": 17.9}, {"member": "In:Ga:Zn = 1:1:1, cooled at 10 K/ps", "note": "Over 8 values, with a standard error of about 0.4.", "r²SCAN": 16.1, "LAK": 16.2, "HSE06": 16.8, "semicore r²SCAN": 17.6}, {"member": "In:Ga:Zn = 1:2:1, cooled at 10 K/ps", "note": "Over 8 values, with a standard error of about 0.4.", "r²SCAN": 16.3, "LAK": 16.4, "HSE06": 16.9, "semicore r²SCAN": 17.8}, {"member": "In:Ga:Zn = 1:4:1, cooled at 10 K/ps", "note": "Over 8 values, with a standard error of about 0.2.", "r²SCAN": 16.2, "LAK": 16.2, "HSE06": 16.8, "semicore r²SCAN": 17.6}], "agreement": {"margin": 0.6, "all methods": {"on_each_member's_sign": {"agree": 4, "disagree": 0}, "on_each_pair's_order": {"agree": 0, "disagree": 0, "too_close_to_tell": 6}}, "LAK against r²SCAN": {"on_each_member's_sign": {"agree": 4, "disagree": 0}, "on_each_pair's_order": {"agree": 0, "disagree": 0, "too_close_to_tell": 6}, "mean_difference": 0.05, "mean_absolute_difference_as_percent_of_the_mean_size": 0.3, "mean_absolute_difference_in_changes_between_members_as_percent_of_their_mean_size": null}, "HSE06 against r²SCAN": {"on_each_member's_sign": {"agree": 4, "disagree": 0}, "on_each_pair's_order": {"agree": 0, "disagree": 0, "too_close_to_tell": 6}, "mean_difference": 0.625, "mean_absolute_difference_as_percent_of_the_mean_size": 3.8, "mean_absolute_difference_in_changes_between_members_as_percent_of_their_mean_size": null}, "semicore r²SCAN against r²SCAN": {"on_each_member's_sign": {"agree": 4, "disagree": 0}, "on_each_pair's_order": {"agree": 0, "disagree": 0, "too_close_to_tell": 6}, "mean_difference": 1.45, "mean_absolute_difference_as_percent_of_the_mean_size": 8.9, "mean_absolute_difference_in_changes_between_members_as_percent_of_their_mean_size": null}}}]}